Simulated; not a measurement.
{"formula": "EuSe", "space_group": "Fm-3m", "property": "the elastic constants, and the bulk, shear and Young's moduli", "method": {"name": "small strains, starting from the crystal as relaxed in vdW-DF2", "program": "VASP 6.6.1", "run_in": "vdW-DF2", "as_run": ["VASP strained the relaxed crystal, in vdW-DF2."], "in_general": "The cell is strained slightly along each independent direction, its atoms are relaxed, and the elastic constants are read from the stresses, in the ground state's own method and magnetic order. The moduli are Hill's means for a dense polycrystal at 0 K. They say how a perfect crystal gives at first, and nothing of when it yields or breaks. Our DFT code, VASP or ABINIT gives the forces and stresses, and our own scripts fit the constants to them. Outside our DFT code they also relax the atoms, and they correct VASP's stress for its cutoff.", "caveats": ["The ground state's runs didn't search the filling of the open d or f shell, so a state of lower energy, perhaps with a gap, may have been missed."]}, "notes": ["VASP strained the relaxed crystal, in vdW-DF2."], "structure": {"cell": {"a": 6.293}, "sites": [["Eu", "4a", 0, 0, 0], ["Se", "4b", 0.5, 0.5, 0.5]], "relaxed_in": "vdW-DF2", "starting_structure": "a measured one from the Crystallography Open Database"}, "values": {"bulk_modulus_in_GPa": 40, "shear_modulus_in_GPa": 29, "Young's_modulus_in_GPa": 70}, "notes_on_the_results": {"notes": ["Elastic constants in GPa (atoms relaxed under strains of about 2%): C₁₁ = 99.2, C₁₂ = 11.1, C₄₄ = 21.4.", "A polycrystal, by Hill's mean: bulk modulus 40.5 GPa, shear modulus 28.7 GPa, Young's modulus 69.7 GPa, Poisson's ratio 0.21."]}, "run_times": {"this_calculation": ["The learned potential PET-OMat, finite-difference Hessian to precondition DFT's relaxation, 3 runs (2 atoms): 1 to 2 s each on 4 vCPUs (AMD EPYC), summing to 5 s.", "VASP, vdW-DF2 relaxation in a fixed cell for the elastic constants, 3 runs (2 atoms, 18×18×18 k-mesh, spin-polarised, 1 step): 2.6 to 5.8 min each on 16 vCPUs (AMD EPYC), summing to 12 min.", "Together these used 3.2 vCPU-hours."]}}